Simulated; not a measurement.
{"formula": "In4SnBi", "space_group": "Pmmn", "property": "orbital make-up of the electronic states", "method": {"name": "r²SCAN, with Löwdin's projections of the states", "program": "our DFT code", "known_error": "In our tests on 61 crystals, our DFT code and VASP agreed within 0.05 eV on a centre and 1 point on a share nine times in ten, but another choice of orbitals often changes a share by 10 to 60% of itself, and typically moves a centre by 0.1 eV, or by 0.3 for an early metal's d and 0.7 for a metal's p."}, "notes": ["Our DFT code projects the states on free atoms' orbitals, made orthogonal by Löwdin's method, and our own script averages over energy, so counts and shares are approximate.", "A shell's centre is the mean energy of the middle 80% of its filled states, over all its element's atoms, and its marks are the means around their 10% and 90% points. Its count includes its share of the bonds, so a formally empty shell has one too.", "Energies are from the Fermi level, and states are counted down to −17 eV. A shell may have gaps between its marks, so its centre is a mean and needn't be a level. Weight in a distant band can pull a mark far out, and the centre too.", "Densities of states are of both spins, and are converged to about 5%, except beside narrow peaks and in dips. Those at the Fermi level are averaged over about 0.1 eV, so beside a steep edge they take in its tail.", "The rest of the states lies in shells that aren't named, such as most elements' outer s, or in no orbital, as between the atoms.", "These states are calculated without spin–orbit coupling, which would split Bi 6p, In 5p and Sn 5p.", "The remaining notes are on the crystal's structure and ground state.", "r²SCAN puts grey tin, the reference for Sn, about 0.1 eV per atom too far below white tin, the metal (against the real difference in Mehl et al., arXiv:2010.07168). So a metal's formation energy can be about 0.1 eV too high for each Sn atom, as our fit to measured intermetallics also finds, with a wide scatter. That changes its energy above the hull only where elemental Sn is a competing phase."], "structure": {"origin_choice": 2, "cell": {"a": 5.488, "b": 6.502, "c": 9.376}, "sites": [["In", "2a", 0.25, 0.25, 0.0766], ["In", "2a", 0.25, 0.25, 0.4101], ["In", "4e", 0.25, 0.5004, 0.758], ["Sn", "2b", 0.25, 0.75, 0.0827], ["Bi", "2b", 0.25, 0.75, 0.416]], "relaxed_in": "r²SCAN", "starting_structure": "a calculated one from the Alexandria database"}, "values": {"filled_shells": {"In 5s": {"electrons_per_atom": 1.4, "centre_eV": -4.4, "lower_mark_eV": -7.7, "upper_mark_eV": -1.1}, "In 5p": {"electrons_per_atom": 1.6, "centre_eV": -3.68, "lower_mark_eV": null, "upper_mark_eV": -0.6}, "Sn 5s": {"electrons_per_atom": 1.5, "centre_eV": -6.59, "lower_mark_eV": -9.3, "upper_mark_eV": -2.4}, "Sn 5p": {"electrons_per_atom": 2.4, "centre_eV": -2.8, "lower_mark_eV": -7.2, "upper_mark_eV": -0.4}, "Bi 6s": {"electrons_per_atom": 1.8, "centre_eV": -10.68, "lower_mark_eV": -11.8, "upper_mark_eV": -4.8}, "Bi 6p": {"electrons_per_atom": 3.1, "centre_eV": -2.71, "lower_mark_eV": -6.5, "upper_mark_eV": -0.6}}, "states_at_the_fermi_level_per_eV_per_atom": 0.46, "mean_states_per_eV_per_atom_in_ranges_from_the_fermi_level": {"−1.5 to 0 eV": 0.5, "−0.3 to 0 eV": 0.45, "0 to 0.3 eV": 0.48, "0 to 1.5 eV": 0.46}, "shares_at_the_fermi_level_percent": {"In 5p": 43, "Sn 5p": 18, "Bi 6p": 16, "In 5s": 16, "Sn 5s": 2, "Bi 6s": 2, "the rest": 2}, "states_at_the_fermi_level_per_eV_per_atom_of_its_element": {"In 5s": 0.11, "In 5p": 0.3, "Sn 5s": 0.061, "Sn 5p": 0.5, "Bi 6s": 0.046, "Bi 6p": 0.46}}, "ground_state": {"method": "r²SCAN", "program": "our DFT code", "energy_above_hull_meV_per_atom": 98, "magnetic_order": "none"}, "notes_on_the_results": {"notes": ["Part of In 5p lies far down, among the s bands, which pull its lower mark down to −9.3 eV, so that isn't given as a value.", "Within 1.5 eV of the Fermi level the density of states, per eV and atom and averaged over about 0.1 eV, is highest (0.56) at −0.65 eV. Within 1.5 eV of the Fermi level it is lowest (0.41) at +0.45 eV."]}, "run_times": {"this_property": ["Our DFT code, r²SCAN single point with density of states (12 atoms, 168 k-points, 840-point k-mesh for the density of states): 46 s on 16 vCPUs (AMD EPYC)."]}}